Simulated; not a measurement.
{"material": "amorphous SiO₂/largely crystalline HfO₂ with an oxide layer of 75% Cs and 25% Pb", "family": "dipole layers between amorphous silica and largely crystalline hafnia", "design": {"dopant": "Cs", "codopant": "Pb", "share": 25}, "added_cations_1e14_per_cm2": {"Cs": 5.44, "Pb": 1.81}, "method": "Learned potentials made this structure. NEP89 quenched the two films, and PET-MAD relaxed them, and then, with every mass set to 25 u, melted the middle of the stack at 5000 K, held it at 3200 K for 4.5 ps, cooled it to 1400 K in 9 ps and then to 100 K, and relaxed it. r²SCAN at 500 eV (PAW, Γ point, dipole correction) then relaxed it for up to 12 steps, towards 0.12 eV/Å. Atoms tagged 0 stayed where the potentials put them, and those tagged 2 moved as one body. The undoped stacks' and crystalline oxides' values were calculated beforehand in the DFT code, with the same PAW files. A threshold shift is the vacuum step of a blank, which is the same stack with a layer of HfO₂, less this stack's.", "check_against_measurements": "This method missed its check: for six elements, differences between mean shifts were 0.32 V off, where 0.25 was allowed and predicting no change gives 0.44. That supports a large change's direction, and not its size. The other quantities are unchecked. No measured shift was compared for Cs. No measured shift was compared for Pb.", "limits": "There is no silicon channel, gate metal or fixed charge, and the layer was put at the interface by hand. The potentials have no explicit long-range electrostatics. PET-MAD's energies favour large dipoles more than r²SCAN's do, so it probably exaggerates differences between layers. The slab's free faces can set its gap. The melt's height is fixed by an assumed volume for each oxide, which the added thickness mostly repeats.", "note": "This is one small glass. Its step scatters from glass to glass by 0.6 to 1.2 V, depending on the layer, so only the mean of many is a prediction. A state's shares are as the DFT code divides it among the atoms, and another division would give other shares.", "zero_of_the_shifts": "The blank only adds HfO₂ to HfO₂, which should shift nothing, yet its vacuum step lies 0.26 ± 0.05 V from that of the stack with no layer, for an unknown cause. So the zero of these shifts is unsure by about that much, and those from the blank were mostly more negative than the measured ones.", "threshold_shift_of_all_cells_V": {"mean": -2.036, "standard_error": 0.105, "cells": 127, "mean_from_the_stack_with_no_layer": -1.767}, "r2SCAN": {"vacuum_step_hafnia_less_silica_eV": -1.839, "slab_gap_eV": 3.149, "highest_filled_state_shares": {"O": 0.95, "Si": 0.05, "Hf": 0.0, "Cs": 0.0, "Pb": 0.0}, "lowest_empty_state_shares": {"O": 0.3, "Si": 0.02, "Hf": 0.0, "Cs": 0.11, "Pb": 0.57}, "threshold_shift_V": 1.071, "largest_force_left_eV_per_angstrom": 0.085, "dopants": {"Cs": {"effective_coordination_number": 4.26, "oxygen_bond_angstrom": 3.017, "share_of_its_oxygens_on_Si": 0.39, "share_of_its_oxygens_on_Hf": 0.61}, "Pb": {"effective_coordination_number": 3.83, "oxygen_bond_angstrom": 2.357, "share_of_its_oxygens_on_Si": 1.0, "share_of_its_oxygens_on_Hf": 0.0}}, "Si_O_Si_bridges": 46, "oxygens_on_one_Si": 5, "O_O_bonds": 0}, "structure_from_the_learned_potentials": {"cell_angstrom": [10.5, 10.5, 31.0], "elements": "O Si Si O O Si Si O O Si O O O O O O Si Si O O O O O Si O O O O O Si O O Si Si Si O O O O O Si O Si O O Si O Si O O O O O O Si Si Si O Si O Si O O O O O Si Si Si O O O O O Hf O O O O O Hf O Hf O Hf O O O O Hf O O O O O Hf O Hf Hf O Hf O O Hf Hf O O O O Hf O O Hf O O Hf Hf O Hf Hf O Hf Hf O O O Hf O O O O Hf O Hf O O Hf Hf O O O O O O O Cs Cs Cs Cs O Pb O Cs Cs O Pb O", "tags": "1000100101101101111100110000111110100111001011001001100111001011001001112222122121212212112222211222212112121122122112121111112121122112221111111111111111111", "positions_angstrom": [[1.72, 2.667, 11.045], [0.858, 0.258, 6.879], [0.683, 7.931, 6.531], [0.767, 7.976, 8.161], [8.23, 5.637, 12.211], [5.648, 7.048, 6.785], [1.409, 3.101, 6.944], [3.843, 6.176, 13.8], [6.904, 7.275, 5.733], [4.087, 0.492, 10.942], [6.8, 7.826, 11.332], [8.52, 2.298, 8.406], [2.802, 0.533, 11.988], [4.077, 9.542, 10.31], [2.857, 6.079, 8.25], [0.031, 0.674, 11.903], [2.421, 6.891, 14.468], [7.075, 1.003, 12.074], [8.076, 10.216, 11.897], [1.534, 8.395, 10.549], [10.346, 3.455, 6.686], [1.143, 9.414, 5.997], [1.344, 2.001, 13.633], [9.576, 9.901, 11.425], [4.306, 6.373, 6.129], [8.108, 4.556, 7.185], [7.948, 8.412, 7.818], [8.141, 2.042, 5.933], [5.456, 0.725, 11.858], [8.089, 2.982, 9.82], [0.216, 6.103, 11.345], [3.1, 6.042, 11.269], [4.356, 6.5, 12.288], [8.178, 8.204, 6.197], [5.322, 8.425, 10.662], [1.36, 10.481, 8.401], [1.685, 6.778, 6.003], [3.786, 1.66, 9.843], [6.346, 9.459, 9.776], [1.675, 7.501, 13.109], [8.206, 0.493, 6.487], [6.148, 6.028, 7.933], [9.59, 4.941, 11.675], [6.993, 0.261, 7.581], [1.559, 5.608, 14.953], [0.783, 7.591, 11.781], [1.627, 2.932, 8.531], [8.802, 3.104, 7.01], [9.936, 9.678, 9.863], [5.395, 8.51, 7.515], [6.852, 3.969, 9.436], [9.314, 3.89, 10.44], [4.76, 7.06, 9.782], [9.749, 0.4, 7.001], [2.838, 5.842, 6.656], [2.724, 2.892, 9.738], [7.099, 6.28, 11.236], [5.685, 5.612, 11.869], [6.639, 9.308, 8.25], [1.596, 1.596, 6.311], [1.462, 1.436, 12.128], [2.412, 4.269, 6.371], [4.584, 8.088, 12.192], [7.554, 1.943, 10.864], [9.667, 7.594, 6.007], [8.064, 9.692, 5.492], [3.617, 5.886, 9.688], [0.899, 9.18, 9.252], [7.376, 5.182, 8.502], [7.873, 6.128, 9.747], [10.172, 4.069, 12.914], [3.655, 4.223, 9.714], [4.633, 6.599, 23.697], [4.303, 8.348, 25.508], [3.154, 10.099, 25.082], [7.111, 4.849, 25.461], [5.551, 6.655, 19.914], [9.556, 8.352, 25.505], [7.154, 10.102, 23.502], [6.219, 3.084, 19.76], [0.49, 1.349, 23.975], [3.836, 8.747, 18.33], [5.747, 4.848, 23.983], [6.062, 10.036, 19.829], [3.157, 3.098, 25.079], [1.859, 4.854, 25.458], [1.945, 0.371, 16.64], [7.16, 6.593, 23.5], [8.194, 5.112, 20.8], [7.361, 9.946, 21.354], [4.63, 3.099, 23.689], [4.629, 10.102, 23.697], [9.881, 6.602, 23.692], [1.858, 1.349, 25.448], [9.555, 4.854, 25.508], [1.828, 9.975, 21.42], [3.017, 8.102, 21.196], [8.41, 6.599, 25.085], [5.745, 1.351, 23.987], [9.553, 1.345, 25.503], [8.408, 3.1, 25.09], [3.555, 10.496, 20.531], [1.905, 3.103, 23.496], [1.854, 3.248, 21.23], [4.702, 4.658, 19.883], [7.16, 3.099, 23.504], [9.044, 2.491, 20.775], [9.881, 3.103, 23.7], [1.044, 1.327, 21.803], [10.058, 1.47, 19.429], [9.874, 10.099, 23.687], [7.114, 8.349, 25.454], [7.024, 6.545, 21.385], [1.905, 10.096, 23.495], [1.909, 6.598, 23.495], [7.437, 3.323, 21.368], [4.635, 8.51, 20.116], [4.299, 1.353, 25.508], [2.746, 10.41, 18.237], [3.157, 6.598, 25.083], [5.858, 4.826, 21.88], [5.014, 1.406, 20.054], [1.602, 6.572, 21.279], [0.546, 6.925, 19.702], [2.855, 5.17, 20.548], [0.983, 10.096, 19.467], [0.496, 4.853, 23.981], [3.788, 2.828, 20.78], [1.862, 8.351, 25.452], [1.153, 2.742, 19.478], [0.559, 8.442, 21.862], [8.408, 10.098, 25.084], [7.111, 1.353, 25.463], [9.828, 8.525, 19.629], [5.924, 8.424, 21.888], [4.301, 4.845, 25.502], [0.494, 8.352, 23.977], [5.743, 8.35, 23.983], [9.122, 8.172, 17.967], [6.322, 1.314, 21.784], [4.583, 4.596, 18.03], [8.285, 8.055, 20.935], [8.965, 10.384, 20.269], [0.688, 4.813, 21.888], [4.251, 1.25, 18.228], [2.302, 3.353, 16.825], [10.372, 9.162, 15.574], [6.635, 2.446, 16.812], [4.002, 10.378, 14.606], [7.402, 1.654, 13.508], [9.498, 2.365, 14.225], [2.782, 8.011, 15.488], [5.329, 6.949, 16.501], [9.581, 5.072, 18.175], [10.031, 8.554, 12.22], [1.992, 4.284, 13.15], [9.3, 1.916, 17.784]]}, "structure_after_r2SCAN": {"cell_angstrom": [10.5, 10.5, 31.0], "elements": "O Si Si O O Si Si O O Si O O O O O O Si Si O O O O O Si O O O O O Si O O Si Si Si O O O O O Si O Si O O Si O Si O O O O O O Si Si Si O Si O Si O O O O O Si Si Si O O O O O Hf O O O O O Hf O Hf O Hf O O O O Hf O O O O O Hf O Hf Hf O Hf O O Hf Hf O O O O Hf O O Hf O O Hf Hf O Hf Hf O Hf Hf O O O Hf O O O O Hf O Hf O O Hf Hf O O O O O O O Cs Cs Cs Cs O Pb O Cs Cs O Pb O", "tags": "1000100101101101111100110000111110100111001011001001100111001011001001112222122121212212112222211222212112121122122112121111112121122112221111111111111111111", "positions_angstrom": [[1.713, 2.642, 11.049], [0.858, 0.258, 6.879], [0.683, 7.931, 6.531], [0.767, 7.976, 8.161], [8.295, 5.637, 12.187], [5.648, 7.048, 6.785], [1.409, 3.101, 6.944], [3.872, 6.118, 13.795], [6.904, 7.275, 5.733], [4.144, 0.539, 11.03], [6.819, 7.822, 11.36], [8.52, 2.298, 8.406], [2.89, 0.622, 12.118], [4.114, 9.578, 10.426], [2.857, 6.079, 8.25], [0.128, 0.566, 11.775], [2.444, 6.814, 14.455], [7.168, 1.031, 12.095], [8.115, 10.214, 11.895], [1.572, 8.438, 10.559], [10.346, 3.455, 6.686], [1.143, 9.414, 5.997], [1.188, 1.944, 13.633], [9.592, 9.842, 11.394], [4.306, 6.373, 6.129], [8.108, 4.556, 7.185], [7.948, 8.412, 7.818], [8.141, 2.042, 5.933], [5.537, 0.782, 11.909], [8.111, 3.0, 9.812], [0.257, 6.141, 11.23], [3.118, 6.009, 11.284], [4.391, 6.456, 12.285], [8.178, 8.204, 6.197], [5.331, 8.415, 10.687], [1.36, 10.481, 8.401], [1.685, 6.778, 6.003], [3.8, 1.662, 9.894], [6.347, 9.43, 9.777], [1.696, 7.453, 13.11], [8.206, 0.493, 6.487], [6.148, 6.028, 7.933], [9.663, 4.979, 11.601], [6.993, 0.261, 7.581], [1.602, 5.506, 14.914], [0.821, 7.591, 11.766], [1.627, 2.932, 8.531], [8.802, 3.104, 7.01], [9.896, 9.584, 9.826], [5.395, 8.51, 7.515], [6.852, 3.969, 9.436], [9.343, 3.923, 10.387], [4.742, 7.068, 9.792], [9.749, 0.4, 7.001], [2.838, 5.842, 6.656], [2.72, 2.877, 9.745], [7.143, 6.283, 11.232], [5.728, 5.586, 11.842], [6.639, 9.308, 8.25], [1.596, 1.596, 6.311], [1.458, 1.402, 12.127], [2.412, 4.269, 6.371], [4.613, 8.042, 12.22], [7.625, 1.965, 10.879], [9.667, 7.594, 6.007], [8.064, 9.692, 5.492], [3.613, 5.877, 9.689], [0.899, 9.18, 9.252], [7.376, 5.182, 8.502], [7.885, 6.137, 9.734], [10.297, 4.131, 12.827], [3.641, 4.215, 9.712], [5.015, 6.894, 24.001], [4.685, 8.644, 25.812], [3.536, 10.394, 25.386], [7.494, 5.144, 25.766], [5.874, 6.927, 20.222], [9.938, 8.647, 25.81], [7.536, 10.397, 23.807], [6.55, 3.356, 20.056], [0.872, 1.644, 24.28], [4.178, 9.003, 18.632], [6.129, 5.143, 24.288], [6.418, 10.329, 20.126], [3.539, 3.394, 25.384], [2.241, 5.149, 25.762], [2.426, 0.471, 16.819], [7.542, 6.888, 23.805], [8.511, 5.391, 21.053], [7.71, 10.235, 21.647], [5.012, 3.394, 23.993], [5.011, 10.397, 24.002], [10.263, 6.898, 23.997], [2.24, 1.644, 25.752], [9.937, 5.149, 25.813], [2.182, 10.263, 21.718], [3.365, 8.38, 21.488], [8.792, 6.894, 25.39], [6.127, 1.646, 24.291], [9.935, 1.64, 25.808], [8.79, 3.395, 25.395], [3.923, 10.755, 20.86], [2.287, 3.398, 23.8], [2.204, 3.557, 21.542], [5.027, 4.931, 20.2], [7.542, 3.395, 23.808], [9.394, 2.779, 21.153], [10.263, 3.398, 24.004], [1.398, 1.617, 22.104], [10.411, 1.774, 19.802], [10.257, 10.394, 23.991], [7.496, 8.644, 25.758], [7.373, 6.829, 21.671], [2.287, 10.391, 23.799], [2.291, 6.894, 23.8], [7.766, 3.609, 21.664], [4.99, 8.792, 20.426], [4.681, 1.649, 25.812], [3.102, 10.66, 18.504], [3.539, 6.893, 25.388], [6.208, 5.117, 22.186], [5.342, 1.686, 20.373], [1.938, 6.867, 21.571], [0.893, 7.212, 19.984], [3.194, 5.451, 20.871], [1.348, 10.4, 19.758], [0.878, 5.148, 24.285], [4.132, 3.108, 21.11], [2.244, 8.646, 25.757], [1.514, 3.041, 19.792], [0.917, 8.734, 22.165], [8.79, 10.394, 25.388], [7.493, 1.648, 25.767], [10.185, 8.827, 19.904], [6.276, 8.714, 22.186], [4.683, 5.14, 25.807], [0.876, 8.648, 24.282], [6.125, 8.645, 24.288], [9.516, 8.536, 18.221], [6.663, 1.601, 22.09], [4.857, 4.832, 18.351], [8.612, 8.337, 21.172], [9.338, 10.667, 20.612], [1.034, 5.118, 22.199], [4.574, 1.524, 18.551], [2.591, 3.528, 17.052], [10.712, 9.443, 15.716], [6.94, 2.659, 17.142], [4.221, 10.21, 14.619], [7.553, 1.687, 13.516], [9.511, 2.618, 14.261], [2.794, 7.9, 15.52], [5.338, 7.076, 16.728], [9.932, 5.387, 18.363], [10.05, 8.518, 12.222], [2.121, 4.17, 13.18], [9.643, 2.213, 18.168]]}, "run_times": ["melt and quench of 2 cells with the learned potential PET-MAD, 64 runs (157 atoms): 2,016 to 4,639 s each on 4 vCPUs (AMD EPYC, Intel Xeon).", "r²SCAN relaxation, 127 runs (157 atoms): 111 to 1,214 s each on 16 vCPUs (AMD EPYC, Intel Xeon).", "HSE06 single point, 4 runs (157 atoms): 427 to 659 s each on 16 vCPUs (AMD EPYC)."]}